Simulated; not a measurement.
{"series": "Ions by the loss of L from RhL2 (L neutral), in the gas", "what_changes": "the ligand L", "about": "These values are gathered from the members' own records, and the series may have further members that aren't given here. A pair of members is compared in the methods that have both. The methods disagree on it if two put it in opposite orders, each by more than any stated margin, and it's otherwise too close to tell if one is within that margin. Signs are counted likewise. A percentage is null where the mean size is within the margin. Agreement between methods doesn't show that they're right.", "quantities": [{"quantity": "the threshold at 0 K of dissociative ionisation, in eV", "methods_and_checks": ["A threshold is the least energy that an electron has to bring for the parts at rest, with no barrier or resonance calculated, and a negative one means that the step gives out energy. Single points in PySCF, in a triple-zeta basis with diffuse functions (quadruple zeta for CCSD(T)), on ωB97X-D3(BJ) structures, with a shared spin–orbit shift and, unless the value is vertical, zero-point energy. A member may never have been made. Each ion has the lowest form that any start reached. Other isomers weren't searched for, and may lie lower. The check that follows covers only the members that are marked as within it. On 16 measured thresholds of dissociative ionisation (of halomethanes, three hydrides and three carbonyls), ωB97M-V is off by a mean of 0.25 eV (2.1%), which passes the limit of 3% that was set beforehand, as do its trends."], "members": [{"member": "e⁻ + Rh(C2H4)2 → Rh(C2H4)⁺ + C2H4 + 2 e⁻ (L = C2H4, ethylene)", "ωB97M-V": 8.4, "PBE0-D3(BJ)": 8.61, "r²SCAN-D4": 8.82, "B2GP-PLYP-D3(BJ)": 8.75, "CCSD(T)": 8.64}, {"member": "e⁻ + Rh(CO)2 → Rh(CO)⁺ + CO + 2 e⁻ (L = CO, carbonyl)", "note": "ωB97M-V is 0.42 eV from CCSD(T) for this value, so the main value is unsure. CCSD(T) is unsure, since its triples move it by 0.74 eV for this value.", "ωB97M-V": 8.92, "PBE0-D3(BJ)": 9.45, "r²SCAN-D4": 9.87, "B2GP-PLYP-D3(BJ)": 9.58, "CCSD(T)": 9.34}, {"member": "e⁻ + Rh(PF3)2 → Rh(PF3)⁺ + PF3 + 2 e⁻ (L = PF3, trifluorophosphine)", "ωB97M-V": 9.05, "PBE0-D3(BJ)": 9.3, "r²SCAN-D4": 9.58, "B2GP-PLYP-D3(BJ)": 9.55}], "agreement": {"margin": 0.05, "all methods": {"on_each_member's_sign": {"agree": 3, "disagree": 0}, "on_each_pair's_order": {"agree": 2, "disagree": 1}}, "PBE0-D3(BJ) against ωB97M-V": {"on_each_member's_sign": {"agree": 3, "disagree": 0}, "on_each_pair's_order": {"agree": 2, "disagree": 1}, "mean_difference": 0.33, "mean_absolute_difference_as_percent_of_the_mean_size": 3.8, "mean_absolute_difference_in_changes_between_members_as_percent_of_their_mean_size": 49.2}, "r²SCAN-D4 against ωB97M-V": {"on_each_member's_sign": {"agree": 3, "disagree": 0}, "on_each_pair's_order": {"agree": 2, "disagree": 1}, "mean_difference": 0.633, "mean_absolute_difference_as_percent_of_the_mean_size": 7.2, "mean_absolute_difference_in_changes_between_members_as_percent_of_their_mean_size": 81.5}, "B2GP-PLYP-D3(BJ) against ωB97M-V": {"on_each_member's_sign": {"agree": 3, "disagree": 0}, "on_each_pair's_order": {"agree": 2, "disagree": 0, "too_close_to_tell": 1}, "mean_difference": 0.503, "mean_absolute_difference_as_percent_of_the_mean_size": 5.7, "mean_absolute_difference_in_changes_between_members_as_percent_of_their_mean_size": 47.7}, "CCSD(T) against ωB97M-V": {"on_each_member's_sign": {"agree": 2, "disagree": 0}, "on_each_pair's_order": {"agree": 1, "disagree": 0}, "mean_difference": 0.33, "mean_absolute_difference_as_percent_of_the_mean_size": 3.8, "mean_absolute_difference_in_changes_between_members_as_percent_of_their_mean_size": 34.6}}}, {"quantity": "the threshold at 0 K of dissociative attachment, with the electron on what remains, in eV", "methods_and_checks": ["A threshold is the least energy that an electron has to bring for the parts at rest, with no barrier or resonance calculated, and a negative one means that the step gives out energy. Single points in PySCF, in a triple-zeta basis with diffuse functions (quadruple zeta for CCSD(T)), on ωB97X-D3(BJ) structures, with a shared spin–orbit shift and, unless the value is vertical, zero-point energy. A member may never have been made. Each ion has the lowest form that any start reached. Other isomers weren't searched for, and may lie lower. Thresholds of attachment aren't checked against measurements."], "members": [{"member": "e⁻ + Rh(C2H4)2 → Rh(C2H4)⁻ + C2H4 (L = C2H4, ethylene)", "note": "In ωB97M-V, Rh(C2H4)⁻ is a mixture of spins (⟨S²⟩ is 0.53, against 0.00 for a pure singlet), and no energy is corrected for that.", "ωB97M-V": 1.08, "PBE0-D3(BJ)": 1.05, "r²SCAN-D4": 0.99, "B2GP-PLYP-D3(BJ)": 1.26, "CCSD(T)": 0.9}, {"member": "e⁻ + Rh(CO)2 → Rh(CO)⁻ + CO (L = CO, carbonyl)", "note": "ωB97M-V is 0.37 eV from CCSD(T) for this value, so the main value is unsure.", "ωB97M-V": 0.38, "PBE0-D3(BJ)": 0.49, "r²SCAN-D4": 0.51, "B2GP-PLYP-D3(BJ)": 0.02, "CCSD(T)": 0.02}, {"member": "e⁻ + Rh(PF3)2 → Rh(PF3)⁻ + PF3 (L = PF3, trifluorophosphine)", "ωB97M-V": 0.18, "PBE0-D3(BJ)": 0.3, "r²SCAN-D4": 0.33, "B2GP-PLYP-D3(BJ)": -0.08}], "agreement": {"margin": 0.05, "all methods": {"on_each_member's_sign": {"agree": 1, "disagree": 1, "too_close_to_tell": 1}, "on_each_pair's_order": {"agree": 3, "disagree": 0}}, "PBE0-D3(BJ) against ωB97M-V": {"on_each_member's_sign": {"agree": 3, "disagree": 0}, "on_each_pair's_order": {"agree": 3, "disagree": 0}, "mean_difference": 0.0667, "mean_absolute_difference_as_percent_of_the_mean_size": 15.9, "mean_absolute_difference_in_changes_between_members_as_percent_of_their_mean_size": 16.7}, "r²SCAN-D4 against ωB97M-V": {"on_each_member's_sign": {"agree": 3, "disagree": 0}, "on_each_pair's_order": {"agree": 3, "disagree": 0}, "mean_difference": 0.0633, "mean_absolute_difference_as_percent_of_the_mean_size": 22.6, "mean_absolute_difference_in_changes_between_members_as_percent_of_their_mean_size": 26.7}, "B2GP-PLYP-D3(BJ) against ωB97M-V": {"on_each_member's_sign": {"agree": 1, "disagree": 1, "too_close_to_tell": 1}, "on_each_pair's_order": {"agree": 3, "disagree": 0}, "mean_difference": -0.147, "mean_absolute_difference_as_percent_of_the_mean_size": 48.8, "mean_absolute_difference_in_changes_between_members_as_percent_of_their_mean_size": 60.0}, "CCSD(T) against ωB97M-V": {"on_each_member's_sign": {"agree": 1, "disagree": 0, "too_close_to_tell": 1}, "on_each_pair's_order": {"agree": 1, "disagree": 0}, "mean_difference": -0.27, "mean_absolute_difference_as_percent_of_the_mean_size": 37.0, "mean_absolute_difference_in_changes_between_members_as_percent_of_their_mean_size": 25.7}}}]}